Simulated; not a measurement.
{"formula": "HgIr(PO4)2", "space_group": "C2/m", "property": "plasma frequency and Fermi velocity", "method": {"name": "r²SCAN", "program": "The DFT code and BoltzTraP2 26.3.1", "known_error": "In our tests on 28 metals, its plasma frequencies missed the measured ones by 13% in the median and were mostly too high, most of all in the magnets Fe and FeSn, at 1.7 and 2.6 times the measured."}, "notes": ["BoltzTraP2 interpolated the bands from 913 irreducible k-points. The sums over the Fermi surface are at 300 K, without spin–orbit coupling. The plasma frequency is Drude's, unscreened. All electrons are taken to have one mean free path λ, which isn't calculated. Correlations that make electrons heavier are left out.", "These are the figures of the magnetic order that is given, and can change much with that order.", "The remaining notes are on the crystal's structure and ground state.", "The ground state's two gaps alone don't show whether spin–orbit coupling has inverted the bands.", "Without a U, r²SCAN can turn an insulating oxide or halide with moments into a metal.", "The magnetic orders were compared without spin–orbit coupling, which is strong on Ir, and can change which is lowest.", "r²SCAN can give a metal moments that are too large, or that the real one lacks, and can choose the wrong order."], "caution": "Some of these results are doubtful; see the notes after them.", "structure": {"cell": {"a": 8.133, "b": 5.247, "c": 7.37, "beta": 96.37}, "sites": [["Hg", "2a", 0, 0, 0], ["Ir", "2c", 0, 0, 0.5], ["P", "4i", 0.3371, 0, 0.2939], ["O", "4i", 0.2351, 0, 0.4547], ["O", "4i", 0.2452, 0, 0.102], ["O", "8j", 0.0485, 0.2611, 0.6951]], "relaxed_in": "r²SCAN", "starting_structure": "a calculated one from the Alexandria database"}, "values": {"plasma_frequency_eV": 1.17, "rms_fermi_velocity_1e5_m_per_s": 1.87, "resistivity_times_mean_free_path_1e-16_ohm_m2": 71.4, "lowest_plasma_frequency_eV": 0.16, "highest_plasma_frequency_eV": 1.74, "resistivity_times_mean_free_path_along_best_axis_1e-16_ohm_m2": 33.4, "resistivity_times_mean_free_path_along_worst_axis_1e-16_ohm_m2": null, "spin_polarisation_of_current_percent": -100}, "ground_state": {"method": "r²SCAN", "program": "dft", "energy_above_hull_meV_per_atom": 28, "magnetic_order": "ferromagnetic", "kind_of_order_is_decided_in_this_method": false}, "notes_on_the_results": {"notes": ["The plasma frequency is 1.74 eV along b, 1.01 along a and 0.16 normal to the ab plane, with a root mean square of 1.17.", "The resistivity times λ is 33.4 × 10⁻¹⁶ Ω m² along b, 84.6 along a and 3900 normal to the ab plane, with a harmonic mean of 71.4. A product of over 999 isn't given as a value, since it is only rough, and the k-mesh's noise can make it far too low.", "The mean plasma frequency is 0.01 eV for the majority spin and 1.17 eV for the minority spin, which add in squares. In these sums the two spins have 0.00 and 0.19 states per eV and atom. With one relaxation time, the current's spin polarisation is 100%, in favour of the minority spin.", "A plasma frequency under 0.2 eV may be mostly the k-mesh's noise.", "The remaining notes are on the crystal's structure and ground state.", "The magnetic order is undecided, since the lowest states are too close to rank with confidence.", "The ground state's Fermi level lies about 0.4 eV below a gap of about 1.6 eV, with 1 hole between them for every 12 atoms."]}, "run_times": {"this_property": ["r²SCAN single point with band energies, 5 runs (12 atoms, 588 k-points, spin-polarised): from 21 s (bands at 913 k-points) to 47 s (bands at 362 k-points) on 16 vCPUs, summing to 3.1 min.", "BoltzTraP2, band interpolation and Boltzmann transport, 3 runs (12 atoms): from 2 s (5 bands, 134 irreducible k-points) to 5 s (5 bands, 913 irreducible k-points) on 4 vCPUs (Intel Xeon), summing to 10 s.", "Together these used 50 vCPU-minutes."]}}